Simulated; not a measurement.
{"formula": "C8H12Li2N2O13", "space_group": "P2_1/m", "property": "effective masses", "method": {"name": "r²SCAN+rVV10 without spin–orbit coupling or phonons, as the bare bands' conductivity masses, averaged over each edge's carriers at 300 K", "program": "The DFT code and BoltzTraP2 26.3.1", "known_error": "We have no test on bands as narrow as its holes', whose masses depend strongly on the functional, and whose real carriers often hop as small polarons, while in our tests the electrons' masses of 12 semiconductors were 8% off HSE06's."}, "notes": ["A carrier's mass is the harmonic mean over directions.", "The distance to the next band is the least at one k-point, among the states within 0.1 eV of the edge.", "A density-of-states mass gives the effective density of states at 300 K, and can lie under the conductivity mass where a band isn't parabolic.", "Coordinates of k are in the reciprocal axes of the conventional cell.", "The remaining notes are on the crystal's structure and ground state.", "The gap in r²SCAN+rVV10 is typically 20 to 30% too narrow, by our tests."], "values": {"electron_mass_mₑ": 2.9, "electron_masses_by_direction_mₑ": {"along b": 1.3, "at 5° from the normal to the bc plane": 5.3, "at 5° from c": 13}, "electron_density_of_states_mass_mₑ": 3.7, "effective_density_of_conduction_states_at_300_K_per_cm3": 1.8e+20, "conduction_bottom_at": "zone-boundary point k = (0.5, 0, 0)", "distance_to_the_next_conduction_band_eV": 0.1, "hole_mass_mₑ": 13, "hole_masses_by_direction_mₑ": {"at 6° from [101]": 7.0, "at 22° from [10−1]": 20, "along b": 23}, "hole_density_of_states_mass_mₑ": 11, "effective_density_of_valence_states_at_300_K_per_cm3": 8.7e+20, "valence_top_at": "zone-boundary point k = (0.5, 0, −0.5)", "distance_to_the_next_valence_band_eV": 0.0}, "structure": {"cell": {"a": 6.543, "b": 11.661, "c": 8.536, "beta": 99.93}, "sites": [["Li", "2e", 0.1259, 0.25, 0.4483], ["Li", "2e", 0.6645, 0.25, 0.4406], ["C", "4f", 0.1733, 0.0469, 0.9102], ["C", "4f", 0.256, 0.1505, 0.0103], ["C", "4f", 0.3882, 0.1506, 0.1597], ["C", "4f", 0.4879, 0.0519, 0.2627], ["O", "2e", 0.4357, 0.25, 0.5849], ["O", "2e", 0.9117, 0.25, 0.2374], ["O", "2e", 0.9213, 0.25, 0.6016], ["O", "4f", 0.0666, 0.0641, 0.7788], ["O", "4f", 0.1594, 0.0857, 0.4214], ["O", "4f", 0.2192, 0.5537, 0.9656], ["O", "4f", 0.3823, 0.5757, 0.6204], ["O", "4f", 0.4383, 0.5526, 0.2212], ["N", "2e", 0.196, 0.25, 0.9416], ["N", "2e", 0.4489, 0.25, 0.2265], ["H", "4f", 0.0324, 0.6844, 0.3298], ["H", "4f", 0.0605, 0.0372, 0.3525], ["H", "4f", 0.1297, 0.6835, 0.8292], ["H", "4f", 0.2372, 0.0334, 0.4986], ["H", "4f", 0.3305, 0.5552, 0.1061], ["H", "4f", 0.4685, 0.1835, 0.6533]], "relaxed_in": "r²SCAN+rVV10", "starting_structure": "a measured one from the Crystallography Open Database"}, "ground_state": {"method": "r²SCAN+rVV10", "program": "dft", "energy_above_hull_meV_per_atom": 116, "magnetic_order": "none"}, "notes_on_the_results": {"notes": ["The remaining notes are on the crystal's structure and ground state.", "Its volume ends 7% smaller than in the measured structure from which it began. The calculation leaves out thermal and zero-point expansion."]}, "run_times": {"this_property": ["r²SCAN+rVV10 single point with band energies, 6 runs (74 atoms, 20 k-points): from 17 s (bands at 32 k-points) to 2.1 min (bands at 320 k-points) on 16 vCPUs (AMD EPYC), summing to 6.2 min.", "BoltzTraP2, band interpolation and Boltzmann transport (74 atoms, 14 bands, 684 irreducible k-points): 19 s on 4 vCPUs (AMD EPYC).", "Together these used 1.7 vCPU-hours."]}}